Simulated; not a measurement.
{"formula": "Ba2ZnFe2F14", "space_group": "Pc", "property": "band gap", "method": {"name": "HSE06, without phonons or spin–orbit coupling", "program": "dft", "known_error": "In our tests on 44 magnetic insulators of 3d metals, HSE06 missed the measured gap, mostly an edge of absorption, by 0.7 eV on average, and was usually too wide."}, "notes": ["Those differ slightly, which adds to the error of any difference between the runs, and can by itself fail a check.", "HSE06 can hold up moments and open a false gap in a compound that is really a metal, as many with one d electron or a mixed valence are.", "The remaining notes are on the crystal's structure and ground state.", "r²SCAN+U can choose the wrong magnetic order, or give one to a crystal that really has none."], "caution": "The crystal's structure or ground state is in some doubt; see the notes after the results.", "values": {"band_gap_eV": 1.79, "gap_type": "direct", "valence_top_at": "Γ", "conduction_bottom_at": "Γ", "least_direct_gap_eV": 1.79, "sizes_of_the_largest_moments_within_atomic_spheres_μB": {"Fe": 4.01, "F": 0.65}}, "structure": {"cell": {"a": 5.643, "b": 9.884, "c": 9.358, "beta": 94.07}, "sites": [["Ba", "2a", 0, 0.0416, 0], ["Ba", "2a", 0.5025, 0.4599, 0.0025], ["Zn", "2a", 0.0514, 0.3568, 0.6964], ["Fe", "2a", 0.5428, 0.1292, 0.6955], ["Fe", "2a", 0.9343, 0.346, 0.3087], ["F", "2a", 0.0248, 0.4339, 0.5004], ["F", "2a", 0.087, 0.1877, 0.3654], ["F", "2a", 0.1391, 0.2911, 0.8898], ["F", "2a", 0.2124, 0.4632, 0.2521], ["F", "2a", 0.2541, 0.0552, 0.7454], ["F", "2a", 0.3178, 0.2253, 0.0786], ["F", "2a", 0.3833, 0.2917, 0.6436], ["F", "2a", 0.4931, 0.0613, 0.5227], ["F", "2a", 0.6179, 0.1975, 0.8672], ["F", "2a", 0.6372, 0.3175, 0.378], ["F", "2a", 0.7253, 0.0185, 0.246], ["F", "2a", 0.7734, 0.4658, 0.7543], ["F", "2a", 0.8395, 0.2919, 0.1196], ["F", "2a", 0.8486, 0.2034, 0.6361]], "relaxed_in": "r²SCAN+U (U = 2.5 eV on Fe)", "starting_structure": "a calculated one from the Materials Project"}, "ground_state": {"method": "r²SCAN+U", "program": "dft", "energy_above_hull_meV_per_atom": 57, "band_gap_eV": 0.54, "magnetic_order": "ferrimagnetic", "kind_of_order_is_decided_in_this_method": false}, "notes_on_the_results": {"notes": ["Both edges belong to the majority spin.", "The remaining notes are on the crystal's structure and ground state.", "The magnetic order is undecided, since the lowest states are too close to rank with confidence."]}, "run_times": {"this_property": ["HSE06 single point with band energies (38 atoms, 16 k-points, bands at 4 k-points, spin-polarised): 85 s on 32 vCPUs (Intel Xeon).", "PBEsol+U single point (38 atoms, 6 k-points, spin-polarised): 66 s on 4 vCPUs (Intel Xeon).", "PBEsol+U single point (38 atoms, 6 k-points, spin-polarised): 26 s on 16 vCPUs (Intel Xeon).", "PBEsol+U search for the lowest filling of the orbitals (38 atoms, 6 k-points, spin-polarised, light settings): 72 s on 4 vCPUs (Intel Xeon).", "HSE06 single point with band energies (38 atoms, 16 k-points, bands at 4 k-points, spin-polarised): 8.7 min on 32 vCPUs (Intel Xeon).", "Together these used 5.7 vCPU-hours."]}}